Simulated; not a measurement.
{"formula": "Ba2AgAu7", "space_group": "P-4m2", "property": "relaxed structure and formation energy", "method": {"name": "r²SCAN", "program": "dft", "known_error": "On alloys and other crystals with few anions or none in our tests, it missed measured formation enthalpies by 0.05 eV per atom and volumes by 1.5% on average. Its competing phases and elements may have used any of our builds. Put on one zero, their energies agreed within 0.13 meV per atom in nine of ten, but about one magnetic run in fifty ended in another state."}, "notes": ["A learned potential took the relaxation's first steps, and DFT finished it. No distortion of lower symmetry was looked for, except any that an order of spins or orbitals brings, so the crystal may be unstable against one.", "The values with spin–orbit coupling rest on a further run, with no atom moved. All the others leave it out.", "The hull is built from a list of measured and predicted phases of these elements, in the same method. Most of those were relaxed by a learned potential and then loosely by DFT, which in a few left the potential's cell as it was.", "In our tests the cohesive energies of 22 transition metals missed by 0.4 eV per atom on average, and a compound carries its elements' errors in proportion.", "The states at the Fermi level are averaged over about 0.1 eV.", "A label such as Au1 counts that element's sites, in the structure's order.", "The formation energy is relative to bcc Ba, fcc Ag and fcc Au.", "Our list of phases has no other structure of this formula, so none was compared."], "values": {"formation_energy_eV_per_atom": -0.495, "energy_above_hull_meV_per_atom": 44, "cohesive_energy_eV_per_atom": 3.59, "band_gap_eV": 0.0, "states_at_fermi_level_per_eV_per_atom": 0.23, "unenhanced_sommerfeld_coefficient_mJ_per_K2_per_mol_of_atoms": 0.55, "density_g_per_cm3": 12.02, "volume_Å3_per_atom": 24.32, "magnetic_order": "none", "formation_energy_with_spin_orbit_eV_per_atom": -0.487, "band_gap_with_spin_orbit_eV": 0.0, "states_at_fermi_level_with_spin_orbit_per_eV_per_atom": 0.25, "dimensions_of_bonding": 3, "is_polar": false, "nearest_neighbours_Å": {"Au–Au": 2.66, "Ag–Au": 2.78, "Ba–Au": 3.46}, "neighbours": {"Ba": "14 Au at 3.46 to 3.76 Å and 2 Ag at 3.76 Å", "Ag": "8 Au (4 at 2.78 and 4 at 3.22 Å) and 4 Ba at 3.76 Å [distorted cuboctahedron]", "Au1": "4 Au at 2.78 Å, 4 Ag at 3.22 Å and 4 Ba at 3.76 Å [distorted cuboctahedron]", "Au2 and Au3": "8 Au (4 at 2.79 and 4 at 3.22 Å) and 4 Ba at 3.67 Å [distorted cuboctahedron]", "Au4": "5 Au (1 at 2.66 and 4 at 2.79 Å) and 4 Ba at 3.46 Å", "Au5": "3 Au (1 at 2.66 and 2 at 2.78 Å), 2 Ag at 2.78 Å and 4 Ba at 3.50 Å"}, "lowest_mixture_of_other_formulas": [{"formula": "BaAu5", "space_group": "P6/mmm", "share_of_atoms": 0.533, "formation_energy_eV_per_atom": -0.486, "structure_is_from": "the Materials Project"}, {"formula": "BaAu2", "space_group": "P6/mmm", "share_of_atoms": 0.333, "formation_energy_eV_per_atom": -0.816, "structure_is_from": "the Materials Project"}, {"formula": "Ag3Au", "space_group": "Pm-3m", "share_of_atoms": 0.133, "formation_energy_eV_per_atom": -0.059, "structure_is_from": "the Materials Project"}], "energy_above_that_mixture_meV_per_atom": 44}, "structure": {"cell": {"a": 4.549, "c": 11.753}, "sites": [["Ba", "2g", 0, 0.5, 0.2547], ["Ag", "1a", 0, 0, 0], ["Au", "1b", 0.5, 0.5, 0], ["Au", "1c", 0.5, 0.5, 0.5], ["Au", "1d", 0, 0, 0.5], ["Au", "2g", 0, 0.5, 0.6375], ["Au", "2g", 0, 0.5, 0.8637]], "relaxed_in": "r²SCAN", "before_relaxation": {"source": "a calculated one from the Alexandria database", "space_group": "P-4m2", "cell": {"a": 4.518, "c": 12.228}, "sites": [["Ba", "2g", 0, 0.5, 0.2533], ["Ag", "1a", 0, 0, 0], ["Au", "1b", 0.5, 0.5, 0], ["Au", "1c", 0.5, 0.5, 0.5], ["Au", "1d", 0, 0, 0.5], ["Au", "2g", 0, 0.5, 0.6398], ["Au", "2g", 0, 0.5, 0.8608]]}}, "notes_on_the_results": {"notes": ["No lower state came from starting with parallel spins."]}, "run_times": {"relaxation_and_ground_state": ["The learned potential PET-MAD, first guess at the structure, which DFT may not use (10 atoms): 11 s on 4 vCPUs (AMD EPYC).", "r²SCAN single point, 5 runs (10 atoms): from 13 s (128 k-points, light settings) to 33 s (128 k-points, spin-polarised, light settings) on 4 vCPUs (AMD EPYC), summing to 1.9 min.", "r²SCAN relaxation (10 atoms, 144 k-points, 6 steps): 52 s on 4 vCPUs (AMD EPYC).", "r²SCAN single point with band energies (10 atoms, 196 k-points, bands at 93 k-points): 20 s on 16 vCPUs (AMD EPYC).", "r²SCAN single point with density of states (10 atoms, 147 k-points, 1,176-point k-mesh for the density of states): 20 s on 16 vCPUs (AMD EPYC).", "r²SCAN+SOC single point with density of states (10 atoms, 147 k-points, 1,176-point k-mesh for the density of states): 67 s on 16 vCPUs (AMD EPYC).", "Together these used 40 vCPU-minutes."]}}